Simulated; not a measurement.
{"formula": "BaSm2Se4", "space_group": "Pnma", "property": "electric field gradients and quadrupole couplings", "method": {"name": "r²SCAN+rVV10", "program": "our DFT code", "known_error": "In our tests on 74 crystals, 83 quadrupole couplings of various elements lay typically 10% from the measured ones, and within 25% four times in five, though small ones can be far off."}, "notes": ["The gradients are for atoms at rest. Vzz is the tensor's principal value of largest size. A coupling is the size of eQVzz/h, for the isotope's tabulated quadrupole moment Q (Stone, IAEA, INDC(NDS)-0833, 2021). A site's number counts its element's sites in the structure's order.", "Any hyperfine field from the 4f moments of Sm is left out.", "The remaining notes are on the crystal's structure and ground state.", "Sm is calculated as trivalent, with its 4f electrons held in the core, so their moment and levels are left out. Its PAW file is pslibrary's, regenerated with an added f projector that was set by agreement with VASP.", "Sm's empty 4f level may really lie below the conduction band, and narrow the gap.", "The gap in r²SCAN+rVV10 is typically 20 to 30% too narrow, by our tests."], "caution": "Some of these results are doubtful; see the notes after them.", "structure": {"cell": {"a": 12.771, "b": 4.26, "c": 15.315}, "sites": [["Ba", "4c", 0.2438, 0.25, 0.1624], ["Sm", "4c", 0.0722, 0.25, 0.3927], ["Sm", "4c", 0.0772, 0.25, 0.8984], ["Se", "4c", 0.0823, 0.25, 0.5801], ["Se", "4c", 0.2905, 0.25, 0.8292], ["Se", "4c", 0.3687, 0.25, 0.5237], ["Se", "4c", 0.4804, 0.25, 0.2826]], "relaxed_in": "r²SCAN+rVV10", "starting_structure": "a calculated one from the Materials Project"}, "values": {"sites": {"Ba": {"Vzz_1e21_V_per_m2": -1.65, "asymmetry": 0.7, "Vzz_axis": "towards a neighbouring Se", "isotope": "137Ba", "quadrupole_coupling_size_MHz": 9.43, "highest_NQR_line_MHz": 5.09}, "Sm1": {"Vzz_1e21_V_per_m2": null}, "Sm2": {"Vzz_1e21_V_per_m2": null}, "Se1": {"Vzz_1e21_V_per_m2": -3.68, "asymmetry": 0.78}, "Se2": {"Vzz_1e21_V_per_m2": -2.9, "asymmetry": 0.05}, "Se3": {"Vzz_1e21_V_per_m2": -2.0, "asymmetry": 0.05}, "Se4": {"Vzz_1e21_V_per_m2": -4.41, "asymmetry": 0.39}}}, "ground_state": {"method": "r²SCAN+rVV10", "program": "our DFT code", "energy_above_hull_meV_per_atom": 0, "magnetic_order_without_4f_moments": "none"}, "notes_on_the_results": {"notes": ["In 10²¹ V/m², Vzz comes out as +6.37 (asymmetry 0.66) at Sm1 and −1.25 (asymmetry 0.78) at Sm2. That isn't given as a value, since the 4f electrons are frozen as a round shell, which leaves out their own gradient.", "The remaining notes are on the crystal's structure and ground state.", "Learned potentials relaxed some other structures of this formula and put them higher, and DFT didn't calculate them, so one may still be lower."]}, "run_times": {"this_property": ["Our DFT code, r²SCAN+rVV10 single point with electric field gradients (28 atoms, 60 k-points): 36 s on 16 vCPUs (AMD EPYC)."]}}